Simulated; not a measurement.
{"formula": "Ga4Sb3As", "space_group": "I-42m", "property": "band gap", "method": {"name": "HSE06, without phonons or spin–orbit coupling, but for the values that name the coupling", "program": "dft"}, "notes": ["The change that spin–orbit coupling makes to the gap is from HSE06 made self-consistent with it.", "In our tests on 16 gaps under 4 eV, HSE06 with the coupling was 0.2 eV narrower than measured on average, and it can be 1 eV narrower in an ionic crystal."], "values": {"band_gap_eV": 0.88, "gap_type": "direct", "valence_top_at": "Γ", "conduction_bottom_at": "Γ", "least_direct_gap_eV": 0.88, "band_gap_with_spin_orbit_eV": 0.66, "least_direct_gap_with_spin_orbit_eV": 0.66}, "measured": ["Measured on GaAs0.25Sb0.75 (alloy, F-43m): band gap 0.68 eV (polycrystal, 300 K, optical)."], "structure": {"cell": {"a": 5.992, "c": 11.967}, "sites": [["Ga", "8i", 0.2371, 0.2371, 0.3794], ["Sb", "2a", 0, 0, 0], ["Sb", "4d", 0, 0.5, 0.25], ["As", "2b", 0, 0, 0.5]], "relaxed_in": "r²SCAN+rVV10", "starting_structure": "a calculated one from the Open Quantum Materials Database"}, "ground_state": {"method": "r²SCAN+rVV10", "program": "dft", "energy_above_hull_meV_per_atom": 15, "band_gap_eV": 0.51, "band_gap_with_spin_orbit_eV": 0.32, "magnetic_order": "none"}, "notes_on_the_results": {"on_the_method": {"known_error": "In our tests on 27 semiconductors to which it gave under 1 eV, HSE06 missed the measured gap by 0.2 eV on average."}}, "run_times": {"this_property": ["HSE06 single point with band energies (8 atoms, 75 k-points, bands at 1 k-point): 47 s on 16 vCPUs (AMD EPYC).", "HSE06 single point (8 atoms, 16 k-points): 14 s on 16 vCPUs (AMD EPYC).", "HSE06+SOC single point (8 atoms, 16 k-points): 59 s on 16 vCPUs (AMD EPYC).", "Together these used 32 vCPU-minutes."]}}